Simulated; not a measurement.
{"formula": "KMnF3", "space_group": "Pm-3m", "property": "the elastic constants, and the bulk, shear and Young's moduli", "method": {"name": "small strains, starting from the crystal as relaxed in vdW-DF2", "program": "VASP 6.6.1", "run_in": "vdW-DF2", "as_run": ["VASP strained the relaxed crystal, in vdW-DF2."], "in_general": "The cell is strained slightly along each independent direction, its atoms are relaxed, and the elastic constants are read from the stresses, in the ground state's own method and magnetic order. The moduli are Hill's means for a dense polycrystal at 0 K. They say how a perfect crystal gives at first, and nothing of when it yields or breaks. Our DFT code, VASP or ABINIT gives the forces and stresses, and our own scripts fit the constants to them. Outside our DFT code they also relax the atoms, and they correct VASP's stress for its cutoff."}, "notes": ["VASP strained the relaxed crystal, in vdW-DF2."], "structure": {"cell": {"a": 4.274}, "sites": [["K", "1a", 0, 0, 0], ["Mn", "1b", 0.5, 0.5, 0.5], ["F", "3c", 0, 0.5, 0.5]], "relaxed_in": "vdW-DF2", "starting_structure": "a measured one from the Crystallography Open Database"}, "values": {"bulk_modulus_in_GPa": 61, "shear_modulus_in_GPa": 27, "Young's_modulus_in_GPa": 70}, "notes_on_the_results": {"notes": ["Elastic constants in GPa (atoms relaxed under strains of about 1%): C₁₁ = 104, C₁₂ = 39.6, C₄₄ = 23.8.", "A polycrystal, by Hill's mean: bulk modulus 61.1 GPa, shear modulus 26.9 GPa, Young's modulus 70.3 GPa, Poisson's ratio 0.31."]}, "run_times": {"this_calculation": ["The learned potential PET-OMat, finite-difference Hessian to precondition DFT's relaxation, 3 runs (10 atoms): 1 s each on 4 vCPUs (AMD EPYC), summing to 3 s.", "VASP, vdW-DF2 relaxation in a fixed cell for the elastic constants, 3 runs (10 atoms, 5×5×5 k-mesh, spin-polarised, 1 step): 74 s to 2.1 min each on 16 vCPUs, summing to 5.2 min.", "Together these used 83 vCPU-minutes."]}}